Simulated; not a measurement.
{"formula": "Mg2Pd3Pt3", "space_group": "Pmmm", "property": "plasma frequency and Fermi velocity", "method": {"name": "r²SCAN", "program": "The DFT code and BoltzTraP2 26.3.1", "known_error": "In our tests on 28 metals, its plasma frequencies missed the measured ones by 13% in the median and were mostly too high, most of all in the magnets Fe and FeSn, at 1.7 and 2.6 times the measured."}, "notes": ["BoltzTraP2 interpolated the bands from 1872 irreducible k-points. The sums over the Fermi surface are at 300 K, without spin–orbit coupling. The plasma frequency is Drude's, unscreened. All electrons are taken to have one mean free path λ, which isn't calculated. Correlations that make electrons heavier are left out."], "structure": {"cell": {"a": 3.933, "b": 3.958, "c": 7.8}, "sites": [["Mg", "2q", 0, 0, 0.2497], ["Pd", "1b", 0.5, 0, 0], ["Pd", "1d", 0.5, 0, 0.5], ["Pd", "1e", 0, 0.5, 0], ["Pt", "1g", 0, 0.5, 0.5], ["Pt", "2t", 0.5, 0.5, 0.2493]], "relaxed_in": "r²SCAN", "starting_structure": "a calculated one from the Alexandria database"}, "values": {"plasma_frequency_eV": 5.73, "rms_fermi_velocity_1e5_m_per_s": 4.2, "resistivity_times_mean_free_path_1e-16_ohm_m2": 7.29, "lowest_plasma_frequency_eV": 5.38, "highest_plasma_frequency_eV": 6.04, "resistivity_times_mean_free_path_along_best_axis_1e-16_ohm_m2": 6.78, "resistivity_times_mean_free_path_along_worst_axis_1e-16_ohm_m2": 7.86}, "ground_state": {"method": "r²SCAN", "program": "dft", "energy_above_hull_meV_per_atom": 4, "magnetic_order": "none"}, "notes_on_the_results": {"notes": ["The plasma frequency is 6.04 eV along c, 5.76 along a and 5.38 along b, with a root mean square of 5.73. On their own k-mesh, these sums have 1.08 states per eV and atom at the Fermi level.", "The resistivity times λ is 6.78 × 10⁻¹⁶ Ω m² along c, 7.30 along a and 7.86 along b, with a harmonic mean of 7.29."]}, "run_times": {"this_property": ["r²SCAN single point with band energies (8 atoms, 392 k-points, bands at 117 k-points): 16 s on 4 vCPUs (AMD EPYC).", "r²SCAN single point with band energies, 7 runs (8 atoms, 392 k-points): from 9 s (bands at 294 k-points) to 16 s (bands at 936 k-points) on 16 vCPUs (AMD EPYC), summing to 90 s.", "BoltzTraP2, band interpolation and Boltzmann transport, 4 runs (8 atoms, 6 bands): from 8 s (117 irreducible k-points) to 31 s (1,872 irreducible k-points) on 4 vCPUs (Intel Xeon), summing to 63 s.", "Together these used 29 vCPU-minutes."]}}